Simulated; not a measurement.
{"material": "amorphous SiO₂/largely crystalline HfO₂ with an oxide layer of 75% Ta and 25% Sc", "family": "dipole layers between amorphous silica and largely crystalline hafnia", "design": {"dopant": "Sc", "codopant": "Ta", "share": 75}, "added_cations_1e14_per_cm2": {"Sc": 1.81, "Ta": 5.44}, "method": "Learned potentials made this structure. NEP89 quenched the two films, and PET-MAD relaxed them, and then, with every mass set to 25 u, melted the middle of the stack at 5000 K, held it at 3200 K for 4.5 ps, cooled it to 1400 K in 9 ps and then to 100 K, and relaxed it. r²SCAN at 500 eV (PAW, Γ point, dipole correction) then relaxed it for up to 12 steps, towards 0.12 eV/Å. Atoms tagged 0 stayed where the potentials put them, and those tagged 2 moved as one body. The undoped stacks' and crystalline oxides' values were calculated beforehand in the DFT code, with the same PAW files. A threshold shift is the vacuum step of a blank, which is the same stack with a layer of HfO₂, less this stack's.", "check_against_measurements": "This method missed its check: for six elements, differences between mean shifts were 0.32 V off, where 0.25 was allowed and predicting no change gives 0.44. That supports a large change's direction, and not its size. The other quantities are unchecked. Measured with Sc alone, in other stacks: −0.05 V for a whole film of its oxide, with fixed charge taken out (Adachi et al., ECS Transactions 11(4), 157, 2007).", "limits": "There is no silicon channel, gate metal or fixed charge, and the layer was put at the interface by hand. The potentials have no explicit long-range electrostatics. PET-MAD's energies favour large dipoles more than r²SCAN's do, so it probably exaggerates differences between layers. The slab's free faces can set its gap. The melt's height is fixed by an assumed volume for each oxide, which the added thickness mostly repeats.", "note": "This is one small glass. Its step scatters from glass to glass by 0.6 to 1.2 V, depending on the layer, so only the mean of many is a prediction. A state's shares are as the DFT code divides it among the atoms, and another division would give other shares.", "zero_of_the_shifts": "The blank only adds HfO₂ to HfO₂, which should shift nothing, yet its vacuum step lies 0.26 ± 0.05 V from that of the stack with no layer, for an unknown cause. So the zero of these shifts is unsure by about that much, and those from the blank were mostly more negative than the measured ones. This layer's mean shift is negative from the blank and positive from the stack with no layer, so the calculation doesn't show which way it moves a threshold.", "threshold_shift_of_all_cells_V": {"mean": -0.075, "standard_error": 0.071, "cells": 124, "mean_from_the_stack_with_no_layer": 0.193}, "r2SCAN": {"vacuum_step_hafnia_less_silica_eV": -3.033, "slab_gap_eV": 2.965, "highest_filled_state_shares": {"O": 0.96, "Si": 0.03, "Hf": 0.0, "Ta": 0.01, "Sc": 0.01}, "lowest_empty_state_shares": {"O": 0.35, "Si": 0.0, "Hf": 0.08, "Ta": 0.56, "Sc": 0.01}, "threshold_shift_V": 1.209, "largest_force_left_eV_per_angstrom": 0.552, "dopants": {"Sc": {"effective_coordination_number": 4.35, "oxygen_bond_angstrom": 2.04, "share_of_its_oxygens_on_Si": 0.4, "share_of_its_oxygens_on_Hf": 0.5}, "Ta": {"effective_coordination_number": 5.2, "oxygen_bond_angstrom": 1.945, "share_of_its_oxygens_on_Si": 0.19, "share_of_its_oxygens_on_Hf": 0.71}}, "Si_O_Si_bridges": 43, "oxygens_on_one_Si": 10, "O_O_bonds": 0}, "structure_from_the_learned_potentials": {"cell_angstrom": [10.5, 10.5, 29.0], "elements": "O Si O O O O O O Si Si O O O Si O O O Si O O Si O O O Si Si O Si Si Si Si O O O O O O Si Si O Si O Si O O O O O Si Si O O O Si O O O Si O O Si O Si O O Si Si O O O O O Hf O O O Hf O O O O O O O O O Hf O Hf O O O O O O O Hf O O O O O Hf O Hf O O O Hf O Hf Hf Hf O O O Hf O Hf Hf O O O Hf Hf O Hf O Hf O O Hf O O O Hf O Hf Hf Hf O Hf O O O O O Ta O O O O O O Ta O O O O Sc O Ta O Ta O Ta O Sc O Ta", "tags": "11000011000111110101000110110001100010001001010111000100100101010110100021211122221122221212212211122111121222221212111121122122212211111212211111111111111111111111111111", "positions_angstrom": [[1.105, 4.857, 10.606], [0.727, 1.191, 9.166], [7.84, 9.416, 5.482], [8.157, 5.403, 7.271], [1.144, 0.239, 5.728], [3.814, 4.537, 5.469], [6.255, 9.058, 10.461], [6.883, 0.908, 9.463], [5.002, 1.686, 6.004], [2.759, 5.348, 6.432], [5.724, 2.92, 5.258], [4.387, 0.279, 9.623], [6.135, 8.197, 13.211], [6.066, 6.627, 13.565], [3.513, 4.489, 11.513], [6.064, 3.746, 11.968], [7.448, 3.324, 8.779], [10.024, 5.154, 10.972], [1.737, 1.59, 7.851], [4.478, 1.623, 11.996], [8.158, 5.497, 5.643], [0.932, 2.723, 5.53], [3.029, 6.828, 5.85], [9.224, 5.126, 9.56], [9.695, 8.174, 11.458], [9.995, 9.21, 8.534], [9.694, 8.475, 9.89], [2.124, 3.746, 11.213], [6.322, 9.556, 6.048], [4.019, 7.942, 6.466], [8.679, 4.283, 8.321], [5.279, 5.526, 9.813], [9.786, 6.598, 11.674], [1.177, 5.092, 6.33], [6.14, 9.698, 7.666], [0.122, 8.522, 5.486], [0.411, 0.778, 12.713], [4.744, 5.787, 8.328], [5.435, 4.437, 5.713], [9.903, 0.354, 8.584], [5.063, 4.849, 11.306], [5.652, 0.36, 5.387], [0.051, 3.935, 6.108], [5.292, 6.1, 12.284], [9.838, 3.474, 7.503], [5.076, 2.818, 9.804], [8.956, 8.503, 7.522], [1.396, 0.095, 10.271], [1.248, 10.215, 11.867], [6.27, 2.286, 8.857], [4.578, 7.365, 7.902], [5.369, 8.294, 5.634], [9.338, 4.465, 5.154], [6.766, 9.168, 12.056], [8.583, 6.984, 5.243], [2.973, 9.179, 6.375], [0.013, 2.346, 10.014], [1.333, 9.26, 6.332], [5.412, 1.902, 7.549], [2.608, 2.427, 10.313], [9.041, 8.372, 5.9], [5.284, 6.239, 14.947], [1.845, 1.586, 6.231], [8.354, 8.828, 12.074], [5.596, 4.886, 7.275], [4.063, 1.688, 10.449], [5.888, 10.124, 9.27], [3.397, 1.702, 5.821], [0.548, 8.769, 12.073], [3.217, 5.222, 8.014], [0.969, 8.95, 7.889], [6.674, 5.241, 5.014], [6.491, 7.863, 23.56], [1.452, 9.594, 20.294], [10.447, 6.124, 23.933], [9.396, 4.154, 18.507], [8.275, 9.387, 18.359], [9.357, 2.59, 20.391], [2.389, 9.62, 23.98], [5.194, 9.612, 23.929], [2.708, 4.365, 22.156], [10.488, 4.376, 21.97], [6.996, 7.766, 18.261], [9.024, 0.992, 18.529], [2.39, 6.114, 23.974], [7.963, 0.866, 22.169], [6.489, 0.863, 23.556], [7.635, 9.616, 23.986], [0.387, 4.336, 19.882], [10.494, 0.867, 21.973], [7.574, 6.008, 13.749], [10.44, 2.627, 23.924], [2.713, 0.865, 22.165], [1.47, 0.474, 18.249], [5.244, 7.857, 21.971], [7.966, 7.87, 22.175], [5.247, 1.482, 16.329], [6.546, 1.473, 17.923], [6.348, 0.083, 12.65], [5.237, 4.362, 21.964], [2.383, 2.619, 23.975], [9.133, 9.579, 16.639], [5.384, 0.967, 19.785], [9.368, 9.51, 20.177], [8.106, 5.998, 18.551], [10.496, 7.881, 21.98], [1.293, 2.477, 19.839], [7.96, 4.371, 22.163], [3.828, 6.114, 22.446], [7.631, 2.616, 23.975], [9.078, 6.12, 22.459], [1.24, 4.368, 23.553], [2.44, 2.433, 18.033], [5.243, 0.859, 21.968], [2.594, 1.526, 14.685], [5.193, 6.108, 23.925], [5.618, 7.894, 19.814], [3.971, 0.644, 18.192], [0.212, 7.825, 19.91], [4.094, 5.096, 15.989], [5.188, 2.615, 23.922], [6.751, 2.537, 20.248], [4.06, 9.767, 20.338], [1.246, 7.87, 23.563], [1.24, 0.869, 23.558], [4.028, 8.044, 18.535], [3.829, 9.616, 22.452], [7.636, 6.113, 23.984], [9.073, 2.62, 22.45], [4.07, 6.117, 20.316], [10.445, 9.628, 23.944], [3.824, 2.616, 22.445], [4.177, 2.693, 20.099], [6.562, 9.774, 19.686], [1.42, 6.209, 20.008], [1.397, 3.211, 14.597], [2.083, 4.432, 18.592], [6.486, 4.364, 23.551], [0.124, 0.82, 19.853], [9.082, 9.62, 22.464], [2.714, 7.868, 22.168], [5.398, 4.436, 19.808], [8.26, 5.714, 16.534], [9.388, 6.102, 20.285], [10.175, 7.115, 15.043], [8.031, 1.958, 12.508], [4.094, 3.016, 16.818], [2.871, 6.265, 18.589], [6.914, 4.198, 18.367], [4.59, 10.313, 15.439], [1.751, 9.364, 15.535], [1.255, 2.721, 16.61], [2.699, 6.314, 16.717], [9.424, 4.172, 12.052], [6.258, 2.012, 12.821], [10.103, 4.155, 14.789], [1.416, 3.198, 12.572], [6.031, 2.271, 14.73], [2.823, 4.475, 14.688], [0.184, 8.436, 16.398], [4.525, 5.268, 18.097], [8.056, 2.665, 18.877], [2.706, 9.944, 12.642], [9.047, 5.68, 14.876], [9.543, 7.646, 18.261], [2.755, 9.622, 18.872], [6.635, 6.096, 20.063], [9.878, 2.283, 11.875], [1.589, 8.108, 18.26], [2.947, 10.279, 14.484]]}, "structure_after_r2SCAN": {"cell_angstrom": [10.5, 10.5, 29.0], "elements": "O Si O O O O O O Si Si O O O Si O O O Si O O Si O O O Si Si O Si Si Si Si O O O O O O Si Si O Si O Si O O O O O Si Si O O O Si O O O Si O O Si O Si O O Si Si O O O O O Hf O O O Hf O O O O O O O O O Hf O Hf O O O O O O O Hf O O O O O Hf O Hf O O O Hf O Hf Hf Hf O O O Hf O Hf Hf O O O Hf Hf O Hf O Hf O O Hf O O O Hf O Hf Hf Hf O Hf O O O O O Ta O O O O O O Ta O O O O Sc O Ta O Ta O Ta O Sc O Ta", "tags": "11000011000111110101000110110001100010001001010111000100100101010110100021211122221122221212212211122111121222221212111121122122212211111212211111111111111111111111111111", "positions_angstrom": [[1.104, 4.925, 10.405], [0.701, 1.233, 9.149], [7.84, 9.416, 5.482], [8.157, 5.403, 7.271], [1.144, 0.239, 5.728], [3.814, 4.537, 5.469], [6.251, 9.03, 10.425], [6.896, 0.883, 9.454], [5.002, 1.686, 6.004], [2.759, 5.348, 6.432], [5.724, 2.92, 5.258], [4.389, 0.286, 9.603], [6.183, 8.212, 13.178], [6.226, 6.6, 13.413], [3.516, 4.627, 11.304], [6.039, 3.846, 11.944], [7.448, 3.324, 8.779], [10.089, 5.283, 10.89], [1.737, 1.59, 7.851], [4.426, 1.666, 11.943], [8.158, 5.497, 5.643], [0.932, 2.723, 5.53], [3.029, 6.828, 5.85], [9.152, 5.134, 9.598], [9.734, 8.286, 11.481], [9.995, 9.21, 8.534], [9.766, 8.536, 9.922], [2.166, 3.839, 10.996], [6.322, 9.556, 6.048], [4.019, 7.942, 6.466], [8.679, 4.283, 8.321], [5.395, 5.543, 9.755], [9.981, 6.717, 11.631], [1.177, 5.092, 6.33], [6.14, 9.698, 7.666], [0.122, 8.522, 5.486], [0.78, 0.959, 12.916], [4.744, 5.787, 8.328], [5.435, 4.437, 5.713], [9.903, 0.354, 8.584], [5.08, 4.952, 11.236], [5.652, 0.36, 5.387], [0.051, 3.935, 6.108], [5.286, 6.22, 12.179], [9.838, 3.474, 7.503], [5.154, 2.807, 9.814], [8.956, 8.503, 7.522], [1.386, 0.212, 10.331], [1.375, 10.306, 11.904], [6.301, 2.261, 8.827], [4.578, 7.365, 7.902], [5.369, 8.294, 5.634], [9.338, 4.465, 5.154], [6.769, 9.168, 11.997], [8.583, 6.984, 5.243], [2.973, 9.179, 6.375], [-0.018, 2.369, 10.044], [1.333, 9.26, 6.332], [5.412, 1.902, 7.549], [2.656, 2.506, 10.133], [9.041, 8.372, 5.9], [5.504, 6.064, 14.764], [1.845, 1.586, 6.231], [8.359, 8.865, 12.053], [5.596, 4.886, 7.275], [4.069, 1.719, 10.372], [5.881, 10.111, 9.247], [3.397, 1.702, 5.821], [0.472, 9.001, 12.202], [3.217, 5.222, 8.014], [0.969, 8.95, 7.889], [6.674, 5.241, 5.014], [6.627, 7.608, 23.005], [1.561, 9.317, 19.773], [10.583, 5.87, 23.378], [9.542, 3.88, 17.966], [8.405, 9.111, 17.734], [9.456, 2.315, 19.837], [2.525, 9.366, 23.425], [5.33, 9.357, 23.374], [2.843, 4.11, 21.601], [10.624, 4.122, 21.415], [7.134, 7.484, 17.66], [9.149, 0.721, 17.953], [2.526, 5.86, 23.419], [8.099, 0.612, 21.614], [6.625, 0.609, 23.001], [7.771, 9.362, 23.431], [0.517, 4.101, 19.346], [10.63, 0.613, 21.418], [7.735, 6.016, 13.38], [10.575, 2.373, 23.369], [2.849, 0.611, 21.61], [1.591, 0.238, 17.774], [5.38, 7.603, 21.416], [8.102, 7.616, 21.62], [5.275, 1.237, 15.895], [6.662, 1.189, 17.408], [6.361, 0.119, 12.526], [5.373, 4.108, 21.408], [2.519, 2.365, 23.42], [9.332, 9.269, 16.048], [5.534, 0.684, 19.241], [9.48, 9.242, 19.591], [8.258, 5.699, 17.854], [10.632, 7.627, 21.425], [1.404, 2.224, 19.408], [8.096, 4.117, 21.608], [3.964, 5.86, 21.892], [7.766, 2.362, 23.42], [9.214, 5.866, 21.904], [1.376, 4.114, 22.998], [2.637, 2.172, 17.687], [5.379, 0.604, 21.413], [3.196, 1.117, 14.784], [5.328, 5.853, 23.37], [5.772, 7.581, 19.224], [4.091, 0.388, 17.687], [0.306, 7.547, 19.357], [4.282, 4.771, 15.578], [5.324, 2.361, 23.367], [6.879, 2.289, 19.695], [4.164, 9.533, 19.798], [1.381, 7.616, 23.008], [1.376, 0.614, 23.003], [4.148, 7.796, 18.009], [3.965, 9.361, 21.897], [7.771, 5.859, 23.429], [9.209, 2.366, 21.895], [4.209, 5.869, 19.801], [10.581, 9.374, 23.389], [3.96, 2.362, 21.89], [4.294, 2.416, 19.595], [6.678, 9.477, 19.126], [1.555, 5.969, 19.51], [1.628, 2.666, 14.281], [2.265, 4.171, 18.182], [6.621, 4.11, 22.996], [0.227, 0.562, 19.296], [9.218, 9.366, 21.909], [2.85, 7.613, 21.613], [5.548, 4.177, 19.239], [8.537, 5.36, 15.9], [9.521, 5.849, 19.721], [10.507, 6.647, 14.52], [8.088, 2.038, 12.252], [4.323, 2.845, 16.644], [2.984, 6.036, 18.077], [7.045, 3.922, 17.773], [5.037, 9.852, 15.16], [2.125, 9.031, 15.358], [1.423, 2.466, 16.278], [2.784, 5.945, 16.218], [9.536, 4.398, 12.13], [6.293, 2.055, 12.604], [10.318, 3.655, 14.389], [1.465, 3.276, 12.318], [6.132, 2.278, 14.479], [3.163, 3.856, 14.313], [0.34, 8.062, 15.851], [4.712, 5.144, 17.616], [8.179, 2.396, 18.31], [2.846, 9.858, 12.468], [9.339, 5.269, 14.179], [9.692, 7.362, 17.656], [2.856, 9.356, 18.353], [6.785, 5.81, 19.482], [10.002, 2.414, 11.942], [1.72, 7.805, 17.769], [3.374, 9.854, 14.299]]}, "run_times": ["melt and quench of 2 cells with the learned potential PET-MAD, 64 runs (170 atoms): 2,195 to 5,505 s each on 4 vCPUs (AMD EPYC, Intel Xeon).", "r²SCAN relaxation, 126 runs (170 atoms): 146 to 971 s each on 16 vCPUs (AMD EPYC, Intel Xeon).", "HSE06 single point, 4 runs (170 atoms): 446 to 531 s each on 16 vCPUs (AMD EPYC)."]}